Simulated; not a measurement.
{"formula": "Sc5AuIn4", "space_group": "P4/mmm", "property": "orbital make-up of the electronic states", "method": {"name": "r²SCAN, with Löwdin's projections of the states", "program": "our DFT code", "known_error": "In our tests on 61 crystals, our DFT code and VASP agreed within 0.05 eV on a centre and 1 point on a share nine times in ten, but another choice of orbitals often changes a share by 10 to 60% of itself, and typically moves a centre by 0.1 eV, or by 0.3 for an early metal's d and 0.7 for a metal's p."}, "notes": ["Our DFT code projects the states on free atoms' orbitals, made orthogonal by Löwdin's method, and our own script averages over energy, so counts and shares are approximate.", "A shell's centre is the mean energy of the middle 80% of its filled states, over all its element's atoms, and its marks are the means around their 10% and 90% points. Its count includes its share of the bonds, so a formally empty shell has one too.", "Energies are from the Fermi level, and states are counted down to −12 eV, or −17 for Sc 3d, In 5s and In 5p. A shell may have gaps between its marks, so its centre is a mean and needn't be a level. Weight in a distant band can pull a mark far out, and the centre too.", "Densities of states are of both spins, and are converged to about 5%, except beside narrow peaks and in dips. Those at the Fermi level are averaged over about 0.1 eV, so beside a steep edge they take in its tail.", "The rest of the states lies in shells that aren't named, such as most elements' outer s, or in no orbital, as between the atoms. Most metals' empty p shells aren't projected on, so their neighbours' counts and shares take in part of that weight.", "The d shell of Sc is wide enough to take in part of the neighbours' states, so its weight in the filled states and at the Fermi level can be too high.", "These states are calculated without spin–orbit coupling, which would split Au 5d and In 5p.", "The remaining notes are on the crystal's structure and ground state.", "r²SCAN can give a metal moments that are too large, or that the real one lacks, and can choose the wrong order."], "caution": "The crystal's structure or ground state is in some doubt; see the notes after the results.", "structure": {"cell": {"a": 3.268, "c": 20.447}, "sites": [["Sc", "1a", 0, 0, 0], ["Sc", "2g", 0, 0, 0.208], ["Sc", "2g", 0, 0, 0.4143], ["Au", "1d", 0.5, 0.5, 0.5], ["In", "2h", 0.5, 0.5, 0.1041], ["In", "2h", 0.5, 0.5, 0.3112]], "relaxed_in": "r²SCAN", "starting_structure": "a calculated one from the Alexandria database"}, "values": {"filled_shells": {"Sc 3d": {"electrons_per_atom": 1.9, "centre_eV": -1.67, "lower_mark_eV": -5.3, "upper_mark_eV": -0.2}, "Au 5d": {"electrons_per_atom": 9.6, "centre_eV": -5.32, "lower_mark_eV": -6.1, "upper_mark_eV": -4.2}, "In 5s": {"electrons_per_atom": 1.2, "centre_eV": -5.93, "lower_mark_eV": -8.0, "upper_mark_eV": -2.9}, "In 5p": {"electrons_per_atom": 2.5, "centre_eV": -2.55, "lower_mark_eV": -6.2, "upper_mark_eV": -0.7}}, "states_at_the_fermi_level_per_eV_per_atom": 0.65, "mean_states_per_eV_per_atom_in_ranges_from_the_fermi_level": {"−1.5 to 0 eV": 0.6, "−0.3 to 0 eV": 0.62, "0 to 0.3 eV": 0.68, "0 to 1.5 eV": 0.87}, "shares_at_the_fermi_level_percent": {"Sc 3d": 75, "In 5p": 13, "Au 5d": 2, "In 5s": 1, "the rest": 9}, "states_at_the_fermi_level_per_eV_per_atom_of_its_element": {"Sc 3d": 0.97, "Au 5d": 0.1, "In 5s": 0.022, "In 5p": 0.21}}, "ground_state": {"method": "r²SCAN", "program": "our DFT code", "energy_above_hull_meV_per_atom": 23, "magnetic_order": "antiferromagnetic", "kind_of_order_is_decided_in_this_method": false}, "notes_on_the_results": {"notes": ["Within 1.5 eV of the Fermi level the density of states, per eV and atom and averaged over about 0.1 eV, is highest (1.16) at +1.10 eV. Within 1.5 eV of the Fermi level it is lowest (0.48) at −0.35 eV.", "The remaining notes are on the crystal's structure and ground state.", "The magnetic order is undecided, since the lowest states are too close to rank with confidence."]}, "run_times": {"this_property": ["Our DFT code, r²SCAN single point with density of states (20 atoms, 363 k-points, 1,200-point k-mesh for the density of states, spin-polarised): 2.0 min on 16 vCPUs (AMD EPYC)."]}}